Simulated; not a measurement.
{"formula": "CaRh2IrGa4", "space_group": "R-3m", "property": "Bader charges", "method": {"name": "r²SCAN, with Bader's analysis of the density", "program": "our DFT code", "known_error": "In our tests on over 100 crystals, our DFT code's and VASP's mean charges of an element differed by 0.01 e in the median, and by about 0.3 e at most, in perchlorates, where our DFT code's match a calculation with all the electrons."}, "notes": ["Sites are numbered by element in the order of the structure's list, and are given only where an element's atoms differ by 0.05 e or more.", "A Bader charge is not an oxidation state: in a salt it's usually smaller, and in an alloy it also counts how the atoms share the space.", "Our own script averages the atoms' charges, and gives any maximum of the density on a bond between two like atoms of a non-metal or metalloid to those atoms.", "Electrons between the atoms, as in an electride, count as an atom's unless the density has a maximum there.", "The values leave out spin–orbit coupling."], "values": {"mean_charges_e": {"Ca": 1.39, "Rh": -0.85, "Ir": -1.01, "Ga": 0.33}, "charges_of_unlike_sites_e": {"Ga1": 0.67, "Ga2": -0.01}, "mean_basin_volumes_Å3": {"Ca": 14.6, "Rh": 20.5, "Ir": 18.2, "Ga": 15.4}}, "structure": {"cell": {"a": 4.187, "c": 26.733}, "sites": [["Ca", "3a", 0, 0, 0], ["Rh", "6c", 0, 0, 0.234], ["Ir", "3b", 0, 0, 0.5], ["Ga", "6c", 0, 0, 0.1321], ["Ga", "6c", 0, 0, 0.4037]], "relaxed_in": "r²SCAN", "starting_structure": "a calculated one from the Alexandria database"}, "ground_state": {"method": "r²SCAN", "program": "our DFT code", "energy_above_hull_meV_per_atom": 97, "magnetic_order": "none"}, "run_times": {"this_property": ["Our DFT code, r²SCAN single point with Bader charges (8 atoms, 722 k-points): 39 s on 4 vCPUs (Intel Xeon)."]}}